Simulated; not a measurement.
{"formula": "YSe2", "space_group": "P2_1/c", "property": "surface energy and band edges", "of": {"face": "(1 0 0)", "termination": "Se, with Y at 0.79 Å beneath it as cut"}, "method": {"name": "r²SCAN on a slab, with HSE06 for the band edges that are marked so", "program": "dft", "known_error": "In our tests on ten faces, ionisation energies were on average 0.4 eV off in HSE06 and 0.8 in r²SCAN, and up to 1.1 and 1.7 too low (MgO), and seven faces' affinities 0.3 and 0.4 eV off on average, and up to 0.9 and 1.2; the surface energy is untested."}, "notes": ["The cut breaks 11.9 Y–Se (2.94 Å) bonds per nm², for the two new faces together.", "The slab is bare and stoichiometric. A learned potential (PET-OMat) chose its cut and starting positions, from which r²SCAN relaxed it, with its middle held. A reconstruction may have been missed."], "caution": "The crystal's structure or ground state is in some doubt; see the notes after the results.", "values": {"surface_energy_J_per_m2": 0.54, "ionisation_energy_eV": 5.32, "electron_affinity_eV": 5.03, "ionisation_energy_hse06_eV": 5.48, "electron_affinity_hse06_eV": 4.94, "gap_at_face_eV": 0.29, "tensile_surface_stress_averaged_over_directions_N_per_m": 2.3, "outer_atoms_move_out_from_slab_middle_A": {"Se": 0.1}}, "structure": {"cell": {"a": 8.275, "b": 4.084, "c": 8.26, "beta": 90.18}, "sites": [["Y", "4e", 0.2256, 0.221, 0.3733], ["Se", "4e", 0.1299, 0.742, 0.1255], ["Se", "4e", 0.4973, 0.6867, 0.3807]], "relaxed_in": "r²SCAN", "starting_structure": "a calculated one from the Alexandria database", "slab": {"atoms": 36, "thickness_A": 24.8, "surface_cell": {"a": 4.08, "b": 8.26, "gamma": 90.0}}}, "ground_state": {"method": "r²SCAN", "program": "dft", "energy_above_hull_meV_per_atom": 23, "magnetic_order": "none"}, "notes_on_the_results": {"notes": ["Another cut of this face gives 0.55 J/m².", "The remaining notes are on the crystal's structure and ground state.", "In r²SCAN, a gap as narrow as this crystal's is often half the real one, or less."]}, "run_times": {"this_property": ["The learned potential PET-OMat, first guess at the structure, which DFT may not use (12 atoms): 12 s on 4 vCPUs (AMD EPYC).", "The learned potential PET-OMat, screening and relaxations of candidate slabs, 3 runs (at most 128 atoms): from 31 s (1 face) to 5.3 min (15 faces) on 16 vCPUs, summing to 6.4 min.", "r²SCAN relaxation in a fixed cell, 8 runs (cell with vacuum): from 15 s (24 atoms, 18 k-points, 6 steps) to 2.0 min (48 atoms, 16 k-points, 14 steps) on 16 vCPUs (AMD EPYC), summing to 5.1 min.", "r²SCAN single point, 8 runs: from 15 s (24 atoms, 28 k-points, cell with vacuum) to 59 s (48 atoms, 30 k-points, cell with vacuum) on 16 vCPUs (AMD EPYC), summing to 3.6 min.", "r²SCAN single point, 5 runs: from 33 s (12 atoms, 140 k-points) to 41 s (24 atoms, 8 k-points, cell with vacuum) on 4 vCPUs (Intel Xeon), summing to 3.1 min.", "r²SCAN single point with band energies, 3 runs (36 atoms, 28 k-points, bands at 26 k-points, cell with vacuum): 47 to 50 s each on 16 vCPUs (AMD EPYC), summing to 2.5 min.", "r²SCAN single point with band energies, 2 runs (12 atoms, 72 k-points, bands at 1 k-point): 25 to 26 s each on 4 vCPUs (Intel Xeon).", "HSE06 single point with band energies (12 atoms, 72 k-points, bands at 3 k-points): 35 s on 16 vCPUs (AMD EPYC).", "HSE06 single point with band energies (12 atoms, 72 k-points, bands at 1 k-point): 38 s on 16 vCPUs (AMD EPYC).", "HSE06 single point, 3 runs (24 atoms, 8 k-points, cell with vacuum): 48 to 56 s each on 16 vCPUs (AMD EPYC), summing to 2.6 min.", "Together these used 6.0 vCPU-hours.", "These runs were for 4 cuts of its faces together."]}}